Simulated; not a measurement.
{"formula": "BaNbSbO6", "space_group": "P-31c", "property": "point defect", "of": {"defect": "K on Ba's site"}, "method": {"name": "r²SCAN supercell at one k-point, searched from several starting structures in PBEsol, relaxed in VASP, given its energies by single points in our DFT code, corrected for its size, and set against HSE06's band edges", "program": "VASP 6.6.1 for the supercells' structures, with our DFT code for their energies, our DFT code for the band edges and the permittivity, and pydefect 0.10.1 for the correction", "known_error": "Twenty-four acceptors' levels were 0.26 eV from measured ones on average, and mostly too deep, and localised holes were up to 0.8 eV too deep; formation energies were 0.5 eV off for Schottky and Frenkel pairs, nearly all in halides, and a like calculation of neutral oxygen vacancies was 0.8 eV off. All those tests but the oxygen vacancies' had VASP's energies for the supercells, and not our DFT code's. The cells weren't relaxed again in our DFT code, which would usually change the energies only slightly. A capture's relaxation and emission peak are more sensitive to that."}, "notes": ["Charges from +1 to −1 were calculated, in a supercell of 72 atoms whose images lie 10.7 Å apart. There, at one mean-value k-point, away from Γ, VASP relaxed nine defect structures with PBEsol, and then, with r²SCAN, the best at each charge that the defect held. A relaxation stops, often at its first step in the second functional, once it is predicted to gain under 4 meV more in the first or 8 meV in the second, and that gain is counted. One that runs out of steps may have up to 50 meV left. The size correction (after Kumagai and Oba) uses a static permittivity of 12.2 to 15.5 by axis.", "The remaining notes are on the crystal's structure and ground state.", "In a wide-gap oxide of Ti, V, Nb, Ta, Mo or W, the gap in r²SCAN is typically 0 to 15% below the measured edge of absorption, by our tests."], "caution": "Some of these results are doubtful; see the notes after them.", "structure": {"cell": {"a": 5.368, "c": 11.401}, "sites": [["Ba", "2b", 0, 0, 0], ["Nb", "2c", "1/3", "2/3", 0.25], ["Sb", "2d", "2/3", "1/3", 0.25], ["O", "12i", 0.0012, 0.393, 0.6523]], "relaxed_in": "r²SCAN", "starting_structure": "a calculated one from the Alexandria database"}, "values": {"host_band_gap_eV": 4.21, "stable_charges": null, "transition_levels": [{"charges": "+1/0", "above_valence_band_eV": null, "below_conduction_band_eV": null}, {"charges": "0/-1", "above_valence_band_eV": null, "below_conduction_band_eV": null}], "formation_energy_with_fermi_level_at_valence_band_top_eV": {"+1": null, "0": 2.25, "-1": 3.16}, "formation_energy_with_fermi_level_in_mid_gap_eV": 1.05, "growth_for_these_energies": {"favours_the_defect": "most", "chemical_potentials_from_elements_at_0_K_eV": {"K": -3.15, "Ba": -6.61}, "in_equilibrium_with": ["the phases into which the crystal would decompose, in its place", "O₂ gas at 1000 K and 1 bar", "solid BaNb₂O₆ from the Materials Project", "solid KNb₅O₁₃ from the Materials Project", "solid KNbO₃ from the Materials Project"]}, "unpaired_electrons": {"+1": null, "0": 1, "-1": 0}, "capture_of_a_carrier": {"charge_before": 0, "captures": "electron", "zero_phonon_line_eV": 3.3, "relaxation_energy_eV": 1.2, "mean_phonon_energy_meV": 54, "huang_rhys_factor": null, "classical_barrier_to_nonradiative_capture_eV": 0.92, "emission_peak_if_radiative_eV": 2.1, "emission_width_at_300_K_eV": 0.68}}, "ground_state": {"method": "r²SCAN", "program": "our DFT code", "energy_above_hull_meV_per_atom": 47, "magnetic_order": "none"}, "notes_on_the_results": {"notes": ["Aligned by the mean electrostatic potential, HSE06's valence-band top lies 0.77 eV below r²SCAN's, and its conduction-band bottom 0.35 eV above r²SCAN's, whose gap is 3.08 eV with the supercell's settings. These values leave out spin–orbit coupling, which hardly changes the ground state's gap. Unless it is said below, a deep level stays put while those edges move, so its depth changes by that edge's shift.", "The formation energies and levels are from single points in our DFT code with r²SCAN, at the same k-point, on the structures that VASP relaxed: the perfect cell's and the defect's at charges of +1 and −1, and also as the trapped hole distorts it. The elements' energies are our DFT code's too, as the chemical potentials are. The structures, the spins, the orbitals that decide which states count and the relaxation that follows a capture are VASP's. So are r²SCAN's own gap and band edges above, and the energy by which the perfect crystal traps a carrier, which therefore compares only roughly with the energies here.", "The level (+1/0) isn't settled, since if the localised hole comes out too deep, it comes out too near the valence band. At the level (0/−1) the hole is localised on a single O (one with 1 K, 1 Nb and 1 Sb neighbours). Its energy is taken from the orbital that it empties, in the distorted cell with that orbital filled, since r²SCAN would spread it out, and moves with the valence-band top from r²SCAN to HSE06.", "At a charge of −1, it has 6 O at 2.76 Å, where Ba had 6 O at 2.73 Å. At a charge of +1, it has 6 O at 2.69 to 3.25 Å, where Ba had 6 O at 2.73 Å, and two O have formed a bond of 1.57 Å. At a charge of 0 the defect has the localised hole. 80% of its orbital is on one O. The O's bond to Nb, of 1.97 Å, lengthens by 0.27 Å, its bond to Sb, of 1.98 Å, lengthens by 0.06 Å, and its bond to K, of 2.76 Å, lengthens by 0.03 Å.", "These energies put the crystal 47 meV per atom above its competing phases of other formulas, so it is taken as level with them, which narrows the chemical potentials' range or fixes them.", "At a charge of 0 the defect can capture an electron from the conduction-band bottom, which frees 3.30 eV. The atoms then move, by 10.2 amu^½ Å in mass-weighted distance, and give 1.20 eV to phonons, so the emission peaks at 2.10 eV. Of that relaxation, 0.31 eV is the correction for the cell's size, mostly for the ions' polarisation beyond it. The motion and its forces are only those within the cell. By the forces that set off that motion, the phonons' mean energy is 54 meV, and so the Huang–Rhys factor is 22. That makes the band 0.60 eV wide at half its height in the cold, and 0.68 eV at 300 K. The two states' parabolas cross 0.92 eV up, which is the classical barrier to capture without light. Any error in HSE06's gap passes into these energies. Stiff modes rule the phonons' mean energy, and far softer ones the atoms' motion, so that Huang–Rhys factor can't be trusted. In our tests in GaN, this method's emission peaks were 0.15 to 0.9 eV too low.", "By this method a hole also traps itself in the perfect crystal, by 0.80 eV, so no more than the rest of its depth binds it to the defect.", "O₂ is taken as no richer than at 1000 K and 1 bar, and all else is at 0 K. With the Fermi level less than 1.05 eV below the conduction-band bottom its energy is below zero, so it would form until it had pushed the Fermi level back.", "The charge 0 is stable by only 0.27 eV, which is within this method's error, so it may not be stable at all. This K has no valence electron left to give once the defect's charge is −1, so at +1 the further holes are on the host's atoms. Only the nearest neighbours are listed, so longer bonds may be left out. In such a compound of Nb, HSE06's gap may be too wide as well as too narrow, and the levels' depths err with it. The edges' error also passes into the formation energies of charged states, and of those with a shallow or localised carrier.", "With two or more holes, this defect may have a lower structure than the search found, since two O atoms can then bond, and not every pair was tried. So the values that this is likeliest to change aren't given, and the others are for the structures that were found."]}, "run_times": {"this_property": ["Our DFT code, r²SCAN single point (18 atoms, 48 k-points): 11 s on 4 vCPUs (AMD EPYC).", "Our DFT code, HSE06 single point (18 atoms, 32 k-points): 29 s on 16 vCPUs (AMD EPYC).", "Our DFT code, r²SCAN single point with band energies (18 atoms, 75 k-points, bands at 4 k-points): 9 s on 4 vCPUs (AMD EPYC).", "Our DFT code, r²SCAN DFPT Γ-point phonons, permittivity and Born charges with their ground state (18 atoms, 48 k-points, further k-points of its own for the field's response): 33 s on 16 vCPUs (AMD EPYC).", "pydefect, finite-size charge corrections, 13 runs: 2 to 3 s each on 4 vCPUs, summing to 31 s.", "Our DFT code, r²SCAN single point, 4 runs (72 atoms, 1 k-point): from 22 s to 60 s (charged cell) on 4 vCPUs (Intel Xeon), summing to 3.2 min.", "Our DFT code, r²SCAN single point with band energies (18 atoms, 75 k-points, bands at 14 k-points): 11 s on 4 vCPUs (Intel Xeon).", "Its runs, timed or not, include those on the perfect crystal, and any on an element, but not those behind its hull of competing phases."]}}